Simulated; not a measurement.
{"formula": "V2Ru3Pt", "space_group": "I4_1/amd", "property": "plasma frequency and Fermi velocity", "method": {"name": "r²SCAN", "program": "The DFT code and BoltzTraP2 26.3.1", "known_error": "In our tests on 28 metals, its plasma frequencies missed the measured ones by 13% in the median and were mostly too high, most of all in the magnets Fe and FeSn, at 1.7 and 2.6 times the measured."}, "notes": ["BoltzTraP2 interpolated the bands from 2299 irreducible k-points. The sums over the Fermi surface are at 300 K, without spin–orbit coupling. The plasma frequency is Drude's, unscreened. All electrons are taken to have one mean free path λ, which isn't calculated. Correlations that make electrons heavier are left out."], "values": {"plasma_frequency_eV": 4.09, "rms_fermi_velocity_1e5_m_per_s": 2.78, "resistivity_times_mean_free_path_1e-16_ohm_m2": 9.4, "lowest_plasma_frequency_eV": 3.61, "highest_plasma_frequency_eV": 4.31, "resistivity_times_mean_free_path_along_best_axis_1e-16_ohm_m2": 8.31, "resistivity_times_mean_free_path_along_worst_axis_1e-16_ohm_m2": 12.7}, "structure": {"origin_choice": 2, "cell": {"a": 3.744, "c": 23.49}, "sites": [["V", "8e", 0, 0.25, 0.0444], ["Ru", "4a", 0, 0.75, 0.125], ["Ru", "8e", 0, 0.25, 0.2078], ["Pt", "4b", 0, 0.25, 0.375]], "relaxed_in": "r²SCAN", "starting_structure": "a calculated one from the Alexandria database"}, "ground_state": {"method": "r²SCAN", "program": "dft", "energy_above_hull_meV_per_atom": 124, "magnetic_order": "none"}, "notes_on_the_results": {"notes": ["The plasma frequency is 4.31 eV in the ab plane and 3.61 along c, with a root mean square of 4.09. On their own k-mesh, these sums have 1.14 states per eV and atom at the Fermi level.", "The resistivity times λ is 8.31 × 10⁻¹⁶ Ω m² in the ab plane and 12.7 along c, with a harmonic mean of 9.40."]}, "run_times": {"this_property": ["r²SCAN single point with band energies (12 atoms, 256 k-points, bands at 63 k-points): 39 s on 4 vCPUs (Intel Xeon).", "r²SCAN single point with band energies, 10 runs (12 atoms, 256 k-points): from 14 s (bands at 132 k-points) to 65 s (bands at 766 k-points) on 16 vCPUs (Intel Xeon), summing to 5.2 min.", "BoltzTraP2, band interpolation and Boltzmann transport, 5 runs (12 atoms): from 5 s (17 bands, 63 irreducible k-points) to 44 s (18 bands, 2,299 irreducible k-points) on 4 vCPUs (AMD EPYC), summing to 72 s.", "Together these used 90 vCPU-minutes."]}}